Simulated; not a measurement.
{"property": "core-level binding energies and their shifts (XPS)", "surface": "α-quartz SiO₂(0001) with 9.7 geminal silanols per nm²", "species": "BCl3 (boron trichloride), adsorbed whole. Its B is bonded to 1 O of the surface. It accepts 1 hydrogen bond.", "structure_from": "r²SCAN+rVV10 in our DFT code relaxed it, after a search with a learned potential. It's the lowest structure found in which the adsorbate stays whole, and its reactions, which may lead lower, weren't searched for. In that functional it lies at -0.70 eV from the clean slab and the free adsorbate.", "series": ["Core levels after adsorption of chlorinating gases on α-quartz SiO₂(0001) with 9.7 geminal silanols per nm², changing the gas", "Core levels after adsorption of compounds of B on α-quartz SiO₂(0001) with 9.7 geminal silanols per nm², changing the ligands", "Core levels after adsorption of the compounds MCl3 on α-quartz SiO₂(0001) with 9.7 geminal silanols per nm², changing the central atom M", "Core levels after adsorption of BCl3 on hydroxylated SiO₂, changing its form and face", "Core levels after adsorption of BCl3 on α-quartz SiO₂(0001), changing how the surface is ended"], "slab": "The slab was cut from the bulk crystal, with five planes of Si. Its lowest layers are held at the bulk's places, and their cut bonds are capped with OH. Its top was annealed with the learned potential PET-MAD-S 1.6, and r²SCAN+rVV10 then chose among several forms. Here its cell has 35 Si, 84 O, 28 H, B and 3 Cl in all, on 1.44 nm², which makes 0.70 of the added species per nm².", "definition": "A binding energy is the energy that takes one electron out of that atom's core shell, with the other electrons relaxed and the nuclei held, as in the main line of an X-ray photoelectron spectrum (XPS). It counts from the clean face's vacuum level, with the substrate's own lines held where they are on the clean face, as spectra are aligned in practice. A measured spectrum counts from the sample's Fermi level, and so lies several eV lower, so it's the distances between the lines here, the substrate's included, that compare with one. A shift is this line less the other, so that a positive one is a higher binding energy. Its initial-state part is the change in the depth of the shell's Kohn–Sham level without a hole, and its final-state part is the rest, which is negative where the hole is better screened. Satellites, multiplets and vibrations are left out.", "method": "Plane-wave PAW DFT in VASP 6.6.1, in r²SCAN, HSE06 and PBEsol, all on that one structure, with a cutoff of 450 eV, real-space projectors, Gaussian smearing of 0.05 eV, the Γ point, and the Coulomb kernel cut off across the vacuum. The PAW files are Si_GW, O, H, B and Cl_GW. Each energy is the difference of two self-consistent total energies, with and without the hole (ΔSCF). The hole is spherical and has no spin, and the rest of the core is frozen. The runs have no spin. The electron leaves the slab. Our own classical correction turns the thin slab, with a hole in every cell, into a thick solid with one hole. It treats the hole as a charge in a layered dielectric (after Komsa and Pasquarello, Phys. Rev. Lett. 110, 095505, 2013), whose permittivity is the slab's own answer to a field in r²SCAN. With a hole the bands' fillings are held, with few or no empty bands, so VASP's warnings of too few bands and of their order are expected. The energy is minimised until a step gains under 3 meV, or for at most 16 steps (twice, if those still gain over 30), in PBEsol from the ground state's orbitals, and then in each other functional from the last one's. That aims at the state which grows out of the ground state, though where the hole pulls an empty level down, electrons can drift into it. Charges are Bader's, from critic2, and count the hole's own. They're only a rough guide to a shift, since a hole makes its atom's basin swell, and the border between two atoms of one element moves easily. So a species' gain of Bader electrons overstates what the hole draws from the slab, most of all where its atom is bonded to the surface. A bond here is a distance within about 0.4 Å of the sum of two covalent radii.", "scale": "The calculation gives only differences, so each functional is made to match one measured line of each element, which no shift depends on: B 1s at 199.98 eV in BCl3 gas (as given by Beach, 1985); Cl 2p3/2 at 207.39 eV in HCl gas (as given by Beach, 1985); O 1s at 539.9 eV in H2O gas (as given by Ozaki et al., 2016); Si 2p3/2 at 107.1 eV in SiH4 gas (our estimate from the 107.3 eV that Ozaki et al., 2016 give for Si 2p, which we take for the doublet's centre).", "known_errors": "Our lab check was on OH, water and small molecules on oxides, half of them on TiO₂. r²SCAN missed 14 measured shifts between two lines of one element in one sample by 0.30 eV on average, or 11% of their mean size (HSE06 by 0.31 eV and PBEsol by 0.29 eV), and by 1.1 at most, and had the right sign in 14 of the 14 of 0.2 eV or more. It missed 4 distances between lines of unlike elements by 0.34 eV on average, or 0.16% (HSE06 by 0.26 eV and PBEsol by 0.53 eV), and by 0.5 at most. That met our own marks. It had no case like this one, with such a species on this sort of substrate, so these values' errors may be larger. On the molecules by which we chose the PAW files, r²SCAN's shifts differed on average from those of all-electron PySCF, whose whole core relaxes, by 0.10 eV for B (3%; 5 molecules; 0.12 eV in the final-state part alone), 0.09 eV for Cl (3%; 7 molecules; 0.03 eV in the final-state part alone), 0.03 eV for O (2%; 8 molecules; 0.05 eV in the final-state part alone) and 0.18 eV for Si (7%; 6 molecules; 0.11 eV in the final-state part alone). In tests on a few insulators and semiconductors, a line moved by 0.03 eV on average and 0.16 at most with the holes twice as far apart, at the same coverage (21 holes, in PBEsol); by 0.03 eV on average and 0.10 at most with a thicker slab (9 holes, in PBEsol); by 0.01 eV on average and 0.08 at most with a finer k-mesh (15 holes, in PBEsol); by 0.03 eV on average and 0.13 at most with a cutoff of 600 eV and exact projectors (9 holes, in r²SCAN). Between our thin slabs of one compound, the distance of the substrate's own lines from each other varies by up to about 0.4 eV (0.7 in SrTiO₃). No shift of a surface species from a free molecule was checked against measurements, and such a one also has the error of the face's vacuum level. The lines are for this coverage, and include the field of the species in the other cells. In three PBEsol tests outside metals, a quarter of the coverage moved a line by 0.14 to 0.37 eV, or 14 to 27% of the species' change to the vacuum level. A line also depends on its structure: bonds 0.02 Å shorter moved one molecule's Hf 4f by 0.22 eV.", "substrate": {"about": "Its own lines are of a hole on one atom near the clean slab's middle, which is only 5 Å under its outermost atoms, moved by their initial-state shifts to the mean of that element's atoms there.", "binding_energy_eV": {"Si 2p3/2": {"r²SCAN": 108.69, "HSE06": 108.74, "PBEsol": 108.44}, "O 1s": {"r²SCAN": 538.0, "HSE06": 537.98, "PBEsol": 537.98}}, "electronic_permittivity_in_the_slab's_middle_in_r²SCAN": 2.4, "change_of_the_vacuum_level_from_the_clean_face's_in_r²SCAN_eV": 0.6}, "lines": [{"line": "B 1s", "atom": "B1", "which_is": "B in BCl3, bonded to 3 Cl, and to O of the surface", "atoms_like_it_with_itself": 1, "bond_lengths_ang": {"Cl": [1.82, 1.84, 1.85], "surface O": [1.55]}, "height_over_the_clean_face's_outermost_heavy_atom_ang": 1.6, "binding_energy_eV": {"r²SCAN": 198.81, "HSE06": 198.74, "PBEsol": 198.8}, "shifts": [{"from": "free BCl3's B bonded to 3 Cl", "eV": {"r²SCAN": -1.17, "HSE06": -1.24, "PBEsol": -1.18}, "initial-state_part_in_r²SCAN_eV": -0.29, "final-state_part_in_r²SCAN_eV": -0.88}], "in_r²SCAN": {"bader_charge_without_and_with_the_hole_e": [2.13, 0.86], "species'_gain_of_bader_electrons_with_the_hole": 0.35, "correction_for_the_hole's_images_already_included_eV": 2.58}}, {"line": "Cl 2p3/2", "atom": "Cl2", "which_is": "Cl in BCl3, bonded to B", "atoms_like_it_with_itself": 3, "bond_lengths_ang": {"B": [1.84]}, "height_over_the_clean_face's_outermost_heavy_atom_ang": 1.8, "binding_energy_eV": {"r²SCAN": 204.87, "HSE06": 204.86, "PBEsol": 204.85}, "shifts": [{"from": "free BCl3's Cl bonded to B", "eV": {"r²SCAN": -2.01, "HSE06": -2.03, "PBEsol": -2.01}, "initial-state_part_in_r²SCAN_eV": -1.1, "final-state_part_in_r²SCAN_eV": -0.91}], "in_r²SCAN": {"bader_charge_without_and_with_the_hole_e": [-0.71, 0.04], "species'_gain_of_bader_electrons_with_the_hole": 0.09, "range_of_the_like_atoms'_initial-state_shifts_from_this_one_eV": [-0.22, 0.09], "correction_for_the_hole's_images_already_included_eV": 2.58}}, {"line": "O 1s", "atom": "O3", "which_is": "surface O bonded to H and Si, and to B of the species", "atoms_like_it_with_itself": 1, "bond_lengths_ang": {"H": [1.01], "Si": [1.7], "species B": [1.55]}, "hydrogen_bonds": ["donated to O, 1.67 Å from the H"], "height_over_the_clean_face's_outermost_heavy_atom_ang": 0.0, "binding_energy_eV": {"r²SCAN": 539.76, "HSE06": 539.77, "PBEsol": 539.67}, "shifts": [{"from": "the substrate's own line", "eV": {"r²SCAN": 1.76, "HSE06": 1.79, "PBEsol": 1.69}, "initial-state_part_in_r²SCAN_eV": 1.71, "final-state_part_in_r²SCAN_eV": 0.05}], "in_r²SCAN": {"bader_charge_without_and_with_the_hole_e": [-1.55, -0.94], "correction_for_the_hole's_images_already_included_eV": 2.44}}], "agreement_of_the_functionals": {"shifts_whose_sign_they_agree_on": 3, "shifts_whose_sign_they_disagree_on": 0, "their_mean_span": "0.06 eV, or 4% of the shifts' mean size"}, "clean_face's_top_atoms'_binding_energies_in_r²SCAN_eV": ["O bonded to H and Si, 0.3 Å deep: 538.32", "O bonded to 2 Si, 1.5 Å deep: 538.17", "O bonded to 2 Si, 2.3 Å deep: 538.12"], "structure": {"about": "In Å, with z along the outward normal. The atoms with lines are numbered, and the rest of the species and the slab's nearest atoms follow.", "cell_ang": [[12.878, 0.0, 0.0], [-6.439, 11.153, 0.0], [0.0, 0.0, 22.0]], "atoms": ["B1 0.00 0.00 0.00", "Cl2 1.79 0.34 0.22", "O3 -0.21 -0.16 -1.53", "Cl -0.57 -1.53 0.79", "Cl -1.03 1.47 0.47", "H -1.20 -0.24 -1.75", "Si 0.90 -0.82 -2.64", "H 0.13 2.48 -1.07", "O -0.08 -1.03 -3.91", "O -2.85 -0.38 -1.96", "O 1.65 -2.09 -2.01", "O 2.06 0.19 -3.06", "H 1.22 -2.92 -1.70", "H 3.64 -1.56 -1.46", "O 0.62 2.89 -1.81", "H -3.26 -1.23 -1.69", "O -2.45 1.82 -3.07", "H 2.71 3.18 -1.46", "O -1.54 -2.98 -3.08"]}, "run_times": ["the ground state of a slab in VASP, in PBEsol and then r²SCAN and then HSE06, with its answer to a field (151 atoms): 2,145 s on 16 vCPUs (AMD EPYC).", "a core hole of a slab in VASP, in PBEsol and then r²SCAN and then HSE06, 3 runs (151 atoms): 1,138 to 1,371 s each on 16 vCPUs (AMD EPYC)."]}